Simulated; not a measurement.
{"material": "amorphous SiO₂/largely crystalline HfO₂ with an oxide layer of 75% Ra and 25% Ta", "family": "dipole layers between amorphous silica and largely crystalline hafnia", "design": {"dopant": "Ra", "codopant": "Ta", "share": 25}, "added_cations_1e14_per_cm2": {"Ra": 5.44, "Ta": 1.81}, "method": "Learned potentials made this structure. NEP89 quenched the two films, and PET-MAD relaxed them, and then, with every mass set to 25 u, melted the middle of the stack at 5000 K, held it at 3200 K for 4.5 ps, cooled it to 1400 K in 9 ps and then to 100 K, and relaxed it. r²SCAN at 500 eV (PAW, Γ point, dipole correction) then relaxed it for up to 12 steps, towards 0.12 eV/Å. Atoms tagged 0 stayed where the potentials put them, and those tagged 2 moved as one body. The undoped stacks' and crystalline oxides' values were calculated beforehand in the DFT code, with the same PAW files. A threshold shift is the vacuum step of a blank, which is the same stack with a layer of HfO₂, less this stack's.", "check_against_measurements": "This method missed its check: for six elements, differences between mean shifts were 0.32 V off, where 0.25 was allowed and predicting no change gives 0.44. That supports a large change's direction, and not its size. The other quantities are unchecked. No measured shift was compared for Ra.", "limits": "There is no silicon channel, gate metal or fixed charge, and the layer was put at the interface by hand. The potentials have no explicit long-range electrostatics. PET-MAD's energies favour large dipoles more than r²SCAN's do, so it probably exaggerates differences between layers. The slab's free faces can set its gap. The melt's height is fixed by an assumed volume for each oxide, which the added thickness mostly repeats.", "note": "This is one small glass. Its step scatters from glass to glass by 0.6 to 1.2 V, depending on the layer, so only the mean of many is a prediction. A state's shares are as the DFT code divides it among the atoms, and another division would give other shares.", "zero_of_the_shifts": "The blank only adds HfO₂ to HfO₂, which should shift nothing, yet its vacuum step lies 0.26 ± 0.05 V from that of the stack with no layer, for an unknown cause. So the zero of these shifts is unsure by about that much, and those from the blank were mostly more negative than the measured ones.", "threshold_shift_of_all_cells_V": {"mean": -0.951, "standard_error": 0.089, "cells": 128, "mean_from_the_stack_with_no_layer": -0.686}, "r2SCAN": {"vacuum_step_hafnia_less_silica_eV": -0.682, "slab_gap_eV": 3.669, "highest_filled_state_shares": {"O": 0.96, "Si": 0.02, "Hf": 0.0, "Ra": 0.02, "Ta": 0.0}, "lowest_empty_state_shares": {"O": 0.37, "Si": 0.01, "Hf": 0.19, "Ra": 0.02, "Ta": 0.41}, "threshold_shift_V": -1.214, "largest_force_left_eV_per_angstrom": 0.094, "dopants": {"Ra": {"effective_coordination_number": 6.02, "oxygen_bond_angstrom": 2.79, "share_of_its_oxygens_on_Si": 0.55, "share_of_its_oxygens_on_Hf": 0.41}, "Ta": {"effective_coordination_number": 4.58, "oxygen_bond_angstrom": 1.94, "share_of_its_oxygens_on_Si": 0.18, "share_of_its_oxygens_on_Hf": 0.55}}, "Si_O_Si_bridges": 43, "oxygens_on_one_Si": 10, "O_O_bonds": 0}, "structure_from_the_learned_potentials": {"cell_angstrom": [10.5, 10.5, 30.0], "elements": "O O O O Si Si O Si Si Si Si O O Si O O O O Si O O O Si O O O Si Si O Si Si Si Si O O O O Si O O O Si O Si O O O O Si O O O O O O Si Si O Si O O O O O Si O O O O Si O O Hf O O O O O O O O O O O O O O Hf O Hf O Hf O O Hf O O O O O Hf Hf O Hf O O O O O Hf O Hf Hf Hf O Hf O Hf O Hf O O O O O O Hf Hf Hf O Hf O O O Hf Hf Hf O O O O Hf Hf O Ra Ra O O O O Ra Ra O Ra Ta Ta O O Ra O O O O", "tags": "1110011010111111010010010010010001010111011110111000001101001110101001011121111211222112221122121211212122222221122212121212111222121121211211121111111111111111111", "positions_angstrom": [[1.857, 2.978, 10.647], [1.315, 5.175, 16.036], [2.312, 5.633, 13.734], [1.158, 9.436, 7.331], [10.282, 9.322, 8.138], [6.734, 6.921, 12.367], [2.551, 0.45, 10.316], [3.871, 9.848, 6.646], [8.953, 3.5, 13.717], [7.702, 5.45, 6.597], [3.889, 0.191, 9.493], [9.447, 9.282, 12.115], [1.278, 5.375, 11.347], [9.43, 8.0, 13.129], [4.969, 9.935, 10.411], [7.551, 4.207, 13.961], [6.388, 6.367, 6.398], [0.482, 0.842, 11.673], [8.786, 3.986, 8.99], [4.925, 8.612, 6.476], [10.286, 4.345, 9.471], [4.45, 1.598, 8.967], [5.206, 7.167, 7.159], [5.807, 6.365, 13.516], [5.641, 7.363, 8.724], [8.546, 9.056, 5.558], [3.214, 0.064, 13.718], [4.771, 2.083, 7.454], [7.656, 3.997, 5.863], [1.314, 4.419, 10.018], [1.164, 9.407, 5.72], [3.706, 4.853, 8.054], [9.131, 0.048, 5.961], [4.678, 5.042, 9.395], [3.899, 6.18, 7.118], [7.826, 3.402, 10.148], [9.299, 10.493, 7.59], [0.869, 5.594, 12.915], [0.323, 7.13, 13.112], [4.272, 7.409, 10.931], [9.624, 7.906, 7.677], [9.882, 10.363, 10.987], [3.836, 5.825, 16.248], [7.976, 2.189, 11.229], [8.621, 0.801, 10.598], [0.422, 7.996, 5.312], [2.844, 1.42, 12.711], [6.479, 6.086, 10.971], [5.247, 6.458, 9.986], [3.931, 3.467, 7.222], [6.352, 2.299, 7.322], [4.395, 0.877, 6.411], [0.125, 0.099, 5.254], [2.744, 9.601, 5.461], [9.096, 2.754, 12.253], [1.916, 1.493, 11.346], [9.46, 7.758, 6.042], [1.854, 10.04, 14.341], [7.792, 2.586, 6.668], [8.871, 6.288, 5.821], [9.096, 8.575, 14.583], [6.614, 1.837, 11.982], [8.323, 6.933, 12.616], [8.246, 1.367, 5.678], [4.814, 8.831, 11.57], [8.867, 2.793, 7.879], [10.356, 4.498, 13.572], [2.251, 5.004, 8.753], [7.91, 5.144, 8.203], [2.735, 5.143, 15.247], [3.472, 9.816, 8.234], [10.443, 9.516, 9.729], [2.129, 2.49, 19.378], [3.44, 9.571, 21.004], [1.672, 9.529, 24.743], [5.871, 0.178, 18.604], [3.137, 9.808, 17.251], [8.674, 9.483, 21.102], [3.432, 6.07, 21.129], [6.915, 6.031, 24.746], [0.998, 0.811, 18.976], [0.662, 2.478, 20.831], [1.987, 7.779, 22.926], [9.73, 9.534, 24.693], [9.726, 6.038, 24.701], [3.48, 3.702, 15.11], [8.718, 2.528, 21.018], [5.767, 0.781, 24.314], [4.517, 4.288, 22.733], [8.359, 6.034, 23.224], [8.609, 7.751, 19.077], [4.728, 7.771, 20.592], [4.517, 0.781, 22.728], [7.242, 4.283, 22.93], [7.334, 6.059, 19.322], [7.242, 0.782, 22.93], [0.665, 6.095, 20.887], [4.473, 6.041, 24.691], [3.193, 7.776, 19.183], [8.953, 4.735, 18.938], [5.771, 4.283, 24.318], [4.944, 0.835, 20.613], [7.241, 7.783, 22.932], [4.827, 4.199, 20.706], [1.99, 0.781, 22.926], [9.769, 0.782, 22.74], [9.729, 2.532, 24.695], [6.916, 9.533, 24.746], [1.987, 4.285, 22.92], [3.105, 9.53, 23.21], [4.474, 9.534, 24.683], [9.94, 0.79, 20.528], [2.37, 9.728, 19.259], [0.524, 0.781, 24.321], [9.768, 4.285, 22.741], [5.766, 7.782, 24.318], [5.975, 9.535, 20.9], [0.525, 4.282, 24.322], [6.063, 9.669, 16.184], [0.522, 7.78, 24.324], [8.559, 5.997, 21.082], [1.671, 6.027, 24.744], [0.678, 9.212, 20.297], [1.672, 2.534, 24.737], [6.106, 7.754, 18.985], [6.175, 4.852, 17.998], [4.33, 3.9, 17.147], [3.107, 6.032, 23.213], [8.357, 9.533, 23.222], [4.474, 2.533, 24.682], [9.981, 4.175, 20.681], [6.916, 2.532, 24.742], [10.225, 3.226, 17.123], [1.022, 4.287, 19.14], [8.359, 2.532, 23.22], [9.923, 7.696, 20.659], [3.106, 2.534, 23.208], [2.716, 2.791, 17.46], [5.895, 2.581, 20.312], [9.769, 7.779, 22.74], [0.746, 6.723, 18.226], [2.144, 6.002, 19.519], [7.37, 9.428, 19.438], [4.516, 7.781, 22.73], [7.389, 0.273, 14.021], [5.127, 3.8, 12.852], [3.393, 2.618, 21.073], [3.548, 0.926, 19.193], [3.637, 4.498, 19.071], [5.915, 5.92, 20.728], [0.932, 8.221, 15.915], [6.632, 6.848, 15.877], [5.29, 2.148, 16.759], [1.192, 2.011, 15.402], [10.36, 5.043, 17.406], [4.778, 0.253, 16.903], [9.037, 5.876, 16.477], [3.934, 9.43, 12.771], [7.814, 2.518, 17.636], [4.225, 0.599, 14.87], [9.143, 2.266, 14.769], [8.668, 0.436, 19.008], [6.324, 8.521, 12.117]]}, "structure_after_r2SCAN": {"cell_angstrom": [10.5, 10.5, 30.0], "elements": "O O O O Si Si O Si Si Si Si O O Si O O O O Si O O O Si O O O Si Si O Si Si Si Si O O O O Si O O O Si O Si O O O O Si O O O O O O Si Si O Si O O O O O Si O O O O Si O O Hf O O O O O O O O O O O O O O Hf O Hf O Hf O O Hf O O O O O Hf Hf O Hf O O O O O Hf O Hf Hf Hf O Hf O Hf O Hf O O O O O O Hf Hf Hf O Hf O O O Hf Hf Hf O O O O Hf Hf O Ra Ra O O O O Ra Ra O Ra Ta Ta O O Ra O O O O", "tags": "1110011010111111010010010010010001010111011110111000001101001110101001011121111211222112221122121211212122222221122212121212111222121121211211121111111111111111111", "positions_angstrom": [[1.865, 2.99, 10.641], [1.627, 5.549, 16.115], [2.456, 5.746, 13.699], [1.158, 9.436, 7.331], [10.282, 9.322, 8.138], [6.806, 6.952, 12.301], [2.538, 0.463, 10.286], [3.871, 9.848, 6.646], [9.093, 3.533, 13.705], [7.702, 5.45, 6.597], [3.886, 0.193, 9.493], [9.518, 9.301, 12.126], [1.303, 5.4, 11.345], [9.465, 7.981, 13.092], [4.966, 9.948, 10.402], [7.755, 4.337, 14.013], [6.388, 6.367, 6.398], [0.528, 0.863, 11.688], [8.786, 3.986, 8.99], [4.925, 8.612, 6.476], [10.291, 4.352, 9.459], [4.45, 1.598, 8.967], [5.206, 7.167, 7.159], [5.888, 6.443, 13.472], [5.641, 7.363, 8.724], [8.546, 9.056, 5.558], [3.292, 0.086, 13.706], [4.771, 2.083, 7.454], [7.656, 3.997, 5.863], [1.315, 4.431, 10.03], [1.164, 9.407, 5.72], [3.706, 4.853, 8.054], [9.131, 0.048, 5.961], [4.68, 5.048, 9.383], [3.899, 6.18, 7.118], [7.807, 3.398, 10.115], [9.299, 10.493, 7.59], [0.984, 5.642, 12.939], [0.374, 7.148, 13.146], [4.283, 7.418, 10.923], [9.624, 7.906, 7.677], [9.928, 10.385, 11.004], [4.181, 5.895, 16.148], [8.058, 2.247, 11.246], [8.691, 0.85, 10.628], [0.422, 7.996, 5.312], [2.925, 1.442, 12.679], [6.487, 6.064, 10.943], [5.249, 6.458, 9.987], [3.931, 3.467, 7.222], [6.352, 2.299, 7.322], [4.395, 0.877, 6.411], [0.125, 0.099, 5.254], [2.744, 9.601, 5.461], [9.192, 2.947, 12.162], [1.957, 1.509, 11.347], [9.46, 7.758, 6.042], [1.923, 10.082, 14.316], [7.792, 2.586, 6.668], [8.871, 6.288, 5.821], [9.038, 8.512, 14.535], [6.729, 1.892, 12.032], [8.407, 6.937, 12.454], [8.246, 1.367, 5.678], [4.858, 8.832, 11.559], [8.867, 2.793, 7.879], [10.56, 4.488, 13.633], [2.251, 5.004, 8.753], [7.91, 5.144, 8.203], [2.969, 5.323, 15.208], [3.472, 9.816, 8.234], [10.454, 9.539, 9.72], [2.57, 2.523, 19.245], [3.909, 9.625, 20.834], [2.183, 9.526, 24.576], [6.296, 0.234, 18.505], [3.394, 9.758, 17.15], [9.134, 9.502, 20.945], [3.906, 6.04, 20.96], [7.426, 6.028, 24.579], [1.434, 0.838, 18.855], [1.126, 2.508, 20.685], [2.498, 7.776, 22.76], [10.241, 9.531, 24.527], [10.237, 6.035, 24.534], [3.605, 3.834, 15.03], [9.18, 2.512, 20.858], [6.278, 0.778, 24.148], [5.028, 4.285, 22.566], [8.87, 6.031, 23.057], [8.966, 7.795, 18.961], [5.176, 7.789, 20.431], [5.028, 0.778, 22.561], [7.754, 4.28, 22.763], [7.741, 6.084, 19.17], [7.752, 0.779, 22.763], [1.159, 6.031, 20.876], [4.984, 6.038, 24.524], [3.58, 7.767, 19.101], [9.287, 4.698, 18.863], [6.282, 4.28, 24.151], [5.394, 0.851, 20.42], [7.752, 7.78, 22.766], [5.303, 4.229, 20.491], [2.501, 0.778, 22.759], [10.28, 0.78, 22.573], [10.24, 2.529, 24.528], [7.427, 9.53, 24.579], [2.498, 4.282, 22.754], [3.616, 9.527, 23.043], [4.985, 9.531, 24.516], [10.407, 0.748, 20.354], [2.774, 9.725, 19.134], [1.035, 0.778, 24.154], [10.279, 4.282, 22.574], [6.278, 7.779, 24.152], [6.426, 9.545, 20.79], [1.036, 4.279, 24.155], [6.208, 9.734, 16.122], [1.033, 7.777, 24.158], [9.042, 6.03, 20.92], [2.182, 6.024, 24.577], [1.11, 9.293, 20.241], [2.183, 2.532, 24.57], [6.484, 7.782, 18.835], [6.44, 4.828, 18.053], [4.602, 3.921, 16.995], [3.618, 6.03, 23.046], [8.868, 9.53, 23.055], [4.985, 2.53, 24.515], [10.409, 4.165, 20.536], [7.426, 2.529, 24.575], [10.369, 3.485, 16.79], [1.366, 4.319, 18.932], [8.87, 2.529, 23.054], [10.418, 7.657, 20.407], [3.617, 2.531, 23.041], [3.023, 2.771, 17.295], [6.365, 2.597, 20.182], [10.28, 7.776, 22.573], [0.953, 6.929, 18.481], [2.528, 6.008, 19.436], [7.793, 9.46, 19.312], [5.027, 7.778, 22.563], [7.482, 0.266, 13.972], [5.309, 3.897, 12.822], [3.886, 2.581, 20.903], [3.995, 0.939, 18.942], [3.946, 4.418, 18.956], [6.389, 5.955, 20.631], [0.867, 8.369, 15.963], [6.82, 6.972, 15.823], [5.601, 2.214, 16.622], [1.388, 2.12, 15.26], [10.606, 5.176, 17.362], [4.962, 0.339, 16.834], [9.276, 6.197, 16.646], [4.019, 9.439, 12.784], [8.069, 2.509, 17.654], [4.3, 0.661, 14.85], [9.262, 2.217, 14.638], [9.161, 0.385, 18.813], [6.399, 8.54, 12.012]]}, "run_times": ["melt and quench of 2 cells with the learned potential PET-MAD, 64 runs (163 atoms): 2,093 to 5,482 s each on 4 vCPUs (AMD EPYC, Intel Xeon).", "r²SCAN relaxation, 128 runs (163 atoms): 359 to 2,235 s each on 16 vCPUs (AMD EPYC, Intel Xeon).", "HSE06 single point, 4 runs (163 atoms): 521 to 1,198 s each on 16 vCPUs (AMD EPYC, Intel Xeon)."]}